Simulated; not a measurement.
{"formula": "BiB3O6", "space_group": "C2", "property": "the elastic constants, and the bulk, shear and Young's moduli, in HSE06", "method": {"name": "small strains in HSE06, starting from the crystal as relaxed in HSE06", "program": "dft", "run_in": "HSE06", "as_run": ["The DFT code strained the relaxed crystal in HSE06. Its stresses are corrected for a coarse k-mesh by runs of r²SCAN."], "by_quantity": ["bulk modulus: HSE06, Hill's mean"], "in_general": "The crystal is relaxed in HSE06, with D3 dispersion if its ground state is in HSE06+D3 or has layers, chains or molecules, and strained slightly along each independent direction, in its magnetic order. Each cell's atoms are relaxed on a coarse k-mesh, and r²SCAN's change of stress on a fine one corrects for that, except in magnetic, correlated or nearly gapless insulators. The moduli are Hill's means at 0 K. The DFT code relaxes the crystal and each strained cell's atoms, and gives the stresses. Our own scripts combine them and fit the constants."}, "notes": ["The DFT code strained the relaxed crystal in HSE06. Its stresses are corrected for a coarse k-mesh by runs of r²SCAN."], "caution": "Some of these results are doubtful; see the notes after them.", "values": {"bulk_modulus_in_HSE06_in_GPa": 53, "shear_modulus_in_HSE06_in_GPa": 29, "Young's_modulus_in_HSE06_in_GPa": 73}, "structure": {"cell": {"a": 6.914, "b": 5.383, "c": 6.598, "beta": 105.3}, "sites": [["Bi", "2a", 0, 0, 0], ["B", "2b", 0, 0.7543, 0.5], ["B", "4c", 0.25, 0.5876, 0.3058], ["O", "4c", 0.094, 0.9179, 0.6821], ["O", "4c", 0.153, 0.598, 0.4558], ["O", "4c", 0.2112, 0.7197, 0.1227]], "relaxed_in": "HSE06", "starting_structure": "a measured one from the Crystallography Open Database"}, "notes_on_the_results": {"notes": ["Elastic constants in GPa (atoms relaxed under strains of about 1%, x along a and y in the plane of a and b): C₁₁ = 186, C₁₂ = 70.2, C₁₃ = 62.8, C₂₂ = 50.8, C₂₃ = 11.4, C₃₃ = 128, C₄₄ = 9.8, C₅₅ = 71.9, C₆₆ = 70.8, C₁₅ = −56.1, C₂₅ = 3.2, C₃₅ = −63.4, C₄₆ = −9.1.", "A polycrystal, by Hill's mean: bulk modulus 52.5 GPa, shear modulus 28.8 GPa, Young's modulus 73.0 GPa, Poisson's ratio 0.27. The crystal is so anisotropic that the mean is only a rough guide, since Reuss's and Voigt's bounds put the bulk modulus between 32.4 and 72.6 GPa and the shear modulus between 12.4 and 45.2 GPa.", "Held at the hybrid's lattice and not its own, and with its atoms relaxed, r²SCAN gives a bulk modulus of 50.0 GPa and a shear modulus of 27.4 GPa."]}, "run_times": {"this_calculation": ["r²SCAN relaxation in a fixed cell for the elastic constants, 9 runs (10 atoms, 192 k-points): from 19 s (7 steps) to 61 s (8 steps) on 16 vCPUs, summing to 4.8 min.", "HSE06 relaxation in a fixed cell for the elastic constants, 8 runs (10 atoms, 30 k-points): from 66 s (4 steps) to 4.4 min (6 steps) on 16 vCPUs, summing to 17 min.", "r²SCAN single point for the elastic constants, 16 runs (10 atoms): from 2 s (30 k-points) to 24 s (192 k-points) on 4 vCPUs, summing to 2.4 min.", "Together these used 5.9 vCPU-hours."]}}